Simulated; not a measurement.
{"material": "amorphous Sb₅₉Te₃₀S₁₁", "family": "selector and phase-change alloys", "design": {"base": "Sb", "second": "S", "second_percent": 11, "third": "Te", "third_percent": 30, "fourth": null, "fourth_percent": 0}, "nominal_atomic_percent": {"S": 11.0, "Sb": 59.0, "Te": 30.0}, "method": "One cell of this glass, which learned potentials quenched from the melt and DFT then relaxed. One cell's values scatter about the glass's. The melts were cooled under a load, which was chosen to bring six trial glasses near their measured densities. So fast a quench leaves more disorder than a real glass has, and the composition may really crystallise or unmix. The cells were relaxed in r²SCAN+rVV10 at one k-point, without spin, first by VASP and then more tightly by our DFT code, which moved this cell's atoms by up to 1.08 Å. The density, the neighbours, the spectrum and HSE06's levels are our DFT code's, of the cells as it left them. The moduli, the formation energy and any dielectric constant are VASP's, of the cells as VASP had left them. A cell counts as relaxed if no force is over 0.15 eV/Å. A learned potential proposes how the ions follow a strain or a field, and directions in which it slides are pinned. That can leave one cell's modulus a fifth too high. The moduli are Voigt's averages, an upper bound. Neighbours are counted within 0.4 Å of the sum of their covalent radii but not across four-membered rings, and their means are over the atoms. The mean bond length averages each kind of bond's median. The formation energy is from the elements' crystals and molecules, whose runs had their own cutoff and k-meshes, with no correction. The electrons' responses are plain r²SCAN's. The spectrum is our DFT code's, of independent electrons on a 2×2×2 mesh, with the empty bands raised by HSE06's shift. Tauc's line is fitted where α is 100,000 to 400,000 per cm. The index is at 1550 nm, from that spectrum alone. The index leaves out the defects' absorption, below the Tauc gap or under 0.25 eV in r²SCAN. A nearly gapless cell's index can be a fifth from the others'. In plain r²SCAN this cell's gap is 0.71 eV at Γ, but 0.36 eV on the spectrum's mesh, so a gap at Γ overstates its band gap.", "check_against_measurements": {"summary": "Against measurements on chalcogenide films and glasses, this method's mean error, and its root-mean-square error in a change, were: density 3% low and 4% (32 cases, and 1 with no value); Young's modulus 14% low and 20% (32 cases); index 7% high and 11% (18 cases); dielectric constant κ 4% high and 24% (8 cases, and 2 with no value); Tauc gap 22% low and 29% (27 cases). Over amorphous materials of all sorts, they were 1% high and 2% for 50 bond lengths, and 1% high and 13% for 53 coordination numbers. Between like materials the Tauc gap did no better than predicting no change. There were too few cases to judge dielectric constant κ. No formation energy or thermal conductivity was compared. The check didn't have our DFT code's relaxation, spectra and levels, so the errors with those are untested.", "properties": {"density": {"bar": "met", "least_change_taken_as_resolved": "10%"}, "Young's modulus": {"bar": "missed, with an error in a change of 20%, against a bar of 13% and 44% for predicting no change", "least_change_taken_as_resolved": "22%"}, "refractive index": {"bar": "missed, with an error in a change of 11%, against a bar of 3.5% and 22% for predicting no change", "least_change_taken_as_resolved": "13%"}, "mean bond length": {"bar": "missed, with an error in a change of 2.7% among films, against a bar of 2% and 22% for predicting no change", "least_change_taken_as_resolved": "4%"}, "mean coordination number": {"bar": "missed, with an error in a change of 13% (15% among films), against a bar of 10% and 69% for predicting no change", "least_change_taken_as_resolved": "17%"}}, "failed": {"Tauc gap, between like materials": "an error in a change of 29%, against a bar of 9% and 24% for predicting no change"}}, "atoms_in_the_cell": {"S": 11, "Sb": 58, "Te": 30}, "density_g_per_cm3": 5.633, "youngs_modulus_gpa": null, "mean_coordination": 2.626, "mean_bond_length_angstrom": 2.815, "formation_energy_ev_per_atom": 0.022, "refractive_index": 4.858, "tauc_gap_ev": 0.684, "bulk_modulus_gpa": null, "shear_modulus_gpa": null, "hse06_gap_between_levels_at_gamma_ev": 0.958, "failures": ["It gave no response to a field. As VASP had left it, its Born charges missed their sum rule by over 0.1 e an atom, as a stalled run's can, and it is left out."], "structure_from_the_learned_potential": {"cubic_cell_side_angstrom": 14.682, "positions_angstrom": {"S": [[4.571, 7.473, 6.442], [6.167, 0.99, 3.201], [1.796, 7.858, 13.7], [10.031, 7.544, 5.077], [1.892, 0.49, 3.401], [14.596, 5.27, 1.537], [8.003, 4.353, 3.051], [11.276, 12.926, 5.563], [11.06, 14.094, 9.079], [10.3, 0.023, 12.245], [4.012, 2.158, 8.624]], "Sb": [[13.661, 7.125, 2.876], [2.254, 4.564, 3.359], [6.881, 9.466, 10.605], [3.899, 3.406, 11.357], [5.631, 5.94, 8.654], [7.452, 14.633, 10.528], [2.922, 2.117, 1.781], [4.001, 9.936, 6.715], [10.064, 5.198, 7.246], [4.915, 14.166, 1.586], [9.502, 7.488, 12.566], [0.289, 9.473, 8.275], [12.682, 0.754, 11.824], [14.351, 6.602, 11.794], [13.581, 13.442, 13.812], [3.427, 4.224, 7.492], [6.646, 11.869, 1.413], [2.008, 0.181, 9.276], [8.324, 8.825, 6.364], [9.208, 11.08, 11.143], [7.243, 12.55, 5.428], [13.875, 13.22, 2.028], [11.341, 11.097, 13.927], [13.485, 2.909, 2.843], [8.558, 7.266, 8.772], [5.891, 4.242, 1.273], [12.184, 9.097, 5.12], [3.848, 7.249, 12.472], [13.401, 11.872, 8.485], [9.236, 2.178, 3.281], [0.266, 4.069, 13.694], [5.194, 10.959, 12.42], [12.51, 5.006, 10.212], [1.222, 10.124, 12.782], [6.495, 7.108, 4.899], [12.067, 10.967, 2.068], [6.793, 1.778, 14.634], [6.226, 11.066, 8.29], [7.255, 4.774, 6.481], [1.355, 7.287, 4.54], [14.558, 13.136, 6.157], [1.667, 14.198, 13.27], [14.158, 9.315, 1.0], [9.956, 5.582, 1.648], [1.61, 10.674, 2.438], [5.329, 0.091, 5.331], [0.368, 1.729, 0.627], [11.225, 0.457, 6.85], [10.997, 10.989, 7.062], [8.953, 12.826, 8.803], [12.246, 3.515, 12.71], [0.714, 2.828, 5.029], [0.235, 3.978, 8.928], [10.126, 13.698, 14.475], [7.301, 2.182, 8.581], [8.965, 3.157, 13.134], [3.418, 13.188, 3.853], [7.946, 5.593, 14.285]], "Te": [[12.27, 0.364, 3.395], [2.545, 12.978, 7.156], [4.846, 1.079, 12.672], [4.566, 3.796, 4.923], [1.798, 6.263, 9.916], [10.672, 8.953, 9.835], [8.875, 9.561, 14.465], [3.645, 4.715, 14.011], [3.113, 8.277, 2.563], [8.465, 0.734, 6.224], [6.668, 4.253, 10.812], [10.675, 2.559, 0.699], [12.858, 7.744, 7.562], [8.745, 12.792, 3.005], [7.468, 13.002, 13.555], [13.734, 9.291, 11.071], [14.088, 4.974, 6.294], [5.084, 13.224, 9.843], [3.182, 9.792, 10.732], [0.985, 2.199, 11.537], [5.477, 8.739, 14.257], [0.592, 12.833, 10.91], [10.014, 2.991, 9.057], [9.321, 8.386, 2.37], [2.995, 12.001, 0.06], [14.336, 0.973, 7.907], [11.763, 6.731, 13.975], [0.412, 10.21, 5.257], [5.399, 10.562, 4.299], [11.182, 3.682, 4.689]]}}, "structure_relaxed_by_dft": {"cubic_cell_side_angstrom": 14.909, "positions_angstrom": {"S": [[4.716, 7.663, 6.724], [6.442, 0.859, 3.112], [1.765, 8.079, 13.608], [10.266, 7.481, 5.569], [1.886, 0.611, 3.485], [0.339, 5.488, 1.181], [8.01, 4.069, 3.407], [11.686, 12.814, 5.659], [11.351, 13.925, 9.164], [10.263, 0.239, 12.435], [4.053, 1.964, 8.735]], "Sb": [[14.002, 7.268, 2.386], [2.25, 4.596, 3.303], [6.839, 9.628, 10.646], [4.081, 3.55, 11.808], [5.616, 5.747, 8.889], [7.759, 14.541, 10.677], [2.866, 2.151, 1.805], [4.1, 10.112, 6.827], [10.048, 5.123, 7.682], [4.698, 14.225, 1.398], [8.658, 7.929, 13.553], [0.81, 9.198, 7.826], [12.648, 0.961, 11.9], [14.397, 6.84, 11.965], [13.724, 13.808, 13.654], [3.344, 4.102, 7.793], [6.538, 12.032, 1.429], [2.242, 0.281, 9.456], [8.552, 8.778, 6.827], [9.343, 10.943, 11.256], [7.196, 12.805, 5.484], [14.27, 13.76, 1.65], [11.46, 11.501, 14.153], [13.462, 2.946, 3.007], [8.574, 7.106, 9.186], [6.013, 3.173, 2.26], [12.362, 8.946, 5.335], [3.875, 7.36, 12.593], [14.383, 11.738, 8.244], [9.561, 2.12, 3.333], [0.264, 4.289, 13.794], [5.144, 11.208, 12.332], [12.544, 5.22, 10.463], [1.176, 10.399, 12.574], [6.695, 7.187, 5.293], [12.553, 11.408, 1.909], [7.182, 1.824, 14.81], [6.305, 11.285, 8.337], [7.298, 4.683, 6.71], [1.466, 7.503, 4.141], [0.401, 13.566, 6.151], [1.501, 0.072, 13.362], [14.439, 9.579, 0.687], [10.46, 6.146, 1.721], [1.778, 10.745, 2.085], [5.318, 0.181, 5.28], [0.38, 1.859, 0.45], [11.524, 0.047, 6.938], [11.62, 10.985, 7.317], [9.193, 12.709, 8.932], [12.422, 3.677, 12.967], [0.611, 3.045, 5.062], [14.86, 4.25, 8.958], [10.047, 14.033, 14.617], [7.613, 1.806, 8.729], [8.697, 4.03, 13.833], [3.414, 13.524, 3.824], [7.76, 6.116, 0.716]], "Te": [[12.496, 0.319, 3.286], [2.98, 13.299, 7.25], [4.991, 1.204, 13.055], [4.424, 4.017, 5.128], [1.559, 6.31, 10.084], [10.653, 8.56, 10.47], [9.097, 10.082, 0.475], [4.105, 4.988, 14.243], [3.278, 8.379, 2.16], [8.803, 0.629, 6.271], [6.752, 4.033, 10.902], [10.616, 2.862, 0.69], [13.146, 8.033, 7.914], [8.651, 12.939, 3.037], [7.47, 13.042, 13.798], [13.831, 9.5, 11.162], [14.387, 5.328, 6.336], [5.212, 13.426, 9.88], [3.184, 9.997, 10.612], [0.914, 2.124, 11.44], [5.516, 9.002, 14.247], [0.168, 12.905, 10.697], [10.125, 2.856, 9.445], [9.761, 8.788, 2.856], [2.857, 12.368, 14.896], [14.822, 0.844, 7.897], [11.382, 7.101, 14.143], [0.558, 10.132, 5.151], [5.473, 10.687, 4.396], [11.406, 3.625, 4.873]]}}, "structure_as_vasp_had_left_it": {"cubic_cell_side_angstrom": 14.871, "positions_angstrom": {"S": [[4.687, 7.606, 6.728], [6.337, 0.915, 3.206], [1.769, 8.077, 13.652], [10.177, 7.486, 5.438], [1.997, 0.613, 3.549], [0.276, 5.391, 1.308], [8.024, 4.234, 3.384], [11.64, 12.869, 5.612], [11.292, 13.98, 9.128], [10.284, 0.231, 12.428], [4.014, 1.962, 8.722]], "Sb": [[13.925, 7.193, 2.532], [2.305, 4.621, 3.322], [6.842, 9.691, 10.652], [4.042, 3.489, 11.664], [5.613, 5.805, 8.867], [7.653, 14.635, 10.655], [3.014, 2.159, 1.875], [4.043, 10.07, 6.799], [10.07, 5.162, 7.603], [4.941, 14.37, 1.612], [8.929, 7.906, 13.06], [0.572, 9.26, 8.056], [12.683, 0.889, 11.916], [14.424, 6.745, 11.97], [13.738, 13.719, 13.734], [3.355, 4.113, 7.73], [6.588, 12.039, 1.454], [2.188, 0.255, 9.431], [8.521, 8.798, 6.769], [9.288, 11.123, 11.265], [7.32, 12.598, 5.478], [14.222, 13.631, 1.796], [11.473, 11.446, 14.1], [13.472, 2.91, 2.978], [8.564, 7.118, 9.14], [6.117, 4.1, 1.723], [12.283, 8.99, 5.236], [3.847, 7.392, 12.535], [14.103, 11.802, 8.283], [9.393, 2.158, 3.302], [0.363, 4.206, 13.841], [5.148, 11.213, 12.419], [12.526, 5.147, 10.492], [1.151, 10.392, 12.684], [6.643, 7.2, 5.243], [12.425, 11.319, 1.952], [7.046, 1.885, 0.003], [6.239, 11.306, 8.309], [7.294, 4.716, 6.672], [1.451, 7.473, 4.253], [0.268, 13.513, 6.141], [1.584, 14.804, 13.407], [14.312, 9.462, 0.766], [10.272, 5.888, 1.637], [1.673, 10.752, 2.131], [5.451, 0.029, 5.334], [0.507, 1.776, 0.553], [11.471, 0.166, 6.899], [11.408, 11.008, 7.208], [9.109, 12.819, 8.893], [12.482, 3.589, 13.008], [0.653, 3.04, 5.066], [14.833, 4.187, 8.949], [10.104, 13.995, 14.625], [7.538, 1.898, 8.65], [8.859, 3.628, 13.443], [3.46, 13.435, 3.858], [7.831, 5.847, 0.118]], "Te": [[12.417, 0.319, 3.313], [2.836, 13.191, 7.253], [4.936, 1.195, 13.048], [4.482, 3.903, 5.136], [1.636, 6.203, 10.097], [10.627, 8.678, 10.513], [9.034, 9.951, 0.237], [3.938, 4.929, 14.137], [3.215, 8.403, 2.239], [8.736, 0.601, 6.22], [6.766, 4.025, 10.861], [10.643, 2.748, 0.667], [12.918, 8.004, 7.838], [8.766, 12.845, 3.016], [7.497, 13.129, 13.795], [13.906, 9.394, 11.057], [14.326, 5.299, 6.341], [5.137, 13.43, 9.904], [3.167, 10.052, 10.707], [0.988, 2.104, 11.512], [5.563, 8.923, 14.203], [0.1, 12.896, 10.742], [10.123, 2.848, 9.316], [9.588, 8.621, 2.648], [2.907, 12.276, 0.044], [14.716, 0.881, 7.887], [11.413, 6.892, 14.063], [0.486, 10.086, 5.261], [5.493, 10.568, 4.377], [11.356, 3.611, 4.802]]}}, "notes_on_the_results": {"why_null": "Values of youngs_modulus_gpa, bulk_modulus_gpa and shear_modulus_gpa that aren't known to be sound are left out."}, "run_times": ["melt and quench on a learned NEP in LAMMPS, and an anneal on PET-MAD-S 1.6, 6 runs (99 to 101 atoms): 799 to 2,328 s each on 4 vCPUs (AMD EPYC).", "r²SCAN+rVV10 relaxation in our DFT code, 5 runs (99 to 101 atoms): 63 to 158 s each on 8 vCPUs (AMD EPYC).", "r²SCAN optical spectrum and HSE06 levels in our DFT code, 5 runs (99 to 101 atoms): 124 to 208 s each on 16 vCPUs (AMD EPYC, Intel Xeon)."]}